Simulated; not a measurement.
{"formula": "Nb2WZn", "space_group": "P4/mmm", "property": "electric field gradients and quadrupole couplings", "method": {"name": "r²SCAN", "program": "dft", "known_error": "In our tests on 74 crystals, 83 quadrupole couplings of various elements lay typically 10% from the measured ones, and within 25% four times in five, though small ones can be far off."}, "notes": ["The gradients are for atoms at rest. Vzz is the tensor's principal value of largest size. A coupling is the size of eQVzz/h, for the isotope's tabulated quadrupole moment Q (Stone, IAEA, INDC(NDS)-0833, 2021).", "Spin–orbit coupling is left out, which can move the gradients at and beside W. In our tests it moved some heavy elements' by next to nothing, and Bi's in Bi₂Se₃ by over half.", "We haven't compared a gradient at W with measurement, so the known error doesn't cover it."], "caution": "Some of these results are doubtful; see the notes after them.", "structure": {"cell": {"a": 3.285, "c": 6.107}, "sites": [["Nb", "2g", 0, 0, 0.2492], ["W", "1c", 0.5, 0.5, 0], ["Zn", "1d", 0.5, 0.5, 0.5]], "relaxed_in": "r²SCAN", "starting_structure": "a calculated one from the Alexandria database"}, "values": {"sites": {"Nb": {"Vzz_1e21_V_per_m2": 0.74, "asymmetry": 0.0, "Vzz_axis": "along c (towards a neighbouring Nb)", "isotope": "93Nb", "quadrupole_coupling_size_MHz": 5.75, "highest_NQR_line_MHz": 0.959}, "W": {"Vzz_1e21_V_per_m2": 4.78, "asymmetry": 0.0}, "Zn": {"Vzz_1e21_V_per_m2": -0.72, "asymmetry": 0.0, "isotope": "67Zn", "quadrupole_coupling_size_MHz": 2.12, "highest_NQR_line_MHz": 0.635}}}, "ground_state": {"method": "r²SCAN", "program": "dft", "energy_above_hull_meV_per_atom": 85, "magnetic_order": "none"}, "notes_on_the_results": {"notes": ["By Löwdin's projections, Nb's d orbitals hold 4.51 electrons, and dxy + dx²−y² − (dxz + dyz)/2 − dz² is −0.02, with z along the axis of Vzz. These counts move charge from anions to cations, so they compare only between sites with like neighbours, and to about 0.03 electron. A positive imbalance makes Vzz more positive, but uneven p orbitals, which aren't counted, often outweigh it.", "At W and Zn, a coarser mesh of k-points may change the gradient by up to a quarter, or by 0.04 × 10²¹ V/m² where it is small."]}, "run_times": {"this_property": ["r²SCAN single point with electric field gradients (4 atoms, 14,976 k-points): 9 s on 16 vCPUs (AMD EPYC).", "r²SCAN single point with electric field gradients (4 atoms, 5,832 k-points): 28 s on 4 vCPUs (Intel Xeon).", "r²SCAN single point (4 atoms, 3,150 k-points): 28 s on 4 vCPUs (Intel Xeon).", "Together these used 6.1 vCPU-minutes."]}}